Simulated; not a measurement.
{"formula": "NaTlTcBr6", "space_group": "P-31c", "property": "effective masses", "method": {"name": "r²SCAN+rVV10 without spin–orbit coupling or phonons, as the bare bands' conductivity masses, averaged over each edge's carriers at 300 K", "program": "The DFT code and BoltzTraP2 26.3.1"}, "notes": ["A carrier's mass is the harmonic mean over directions.", "The distance to the next band is the least at one k-point, among the states within 0.1 eV of the edge.", "The masses are averaged over magnetic domains.", "Spin–orbit coupling on its heavy atoms can change the masses markedly.", "The moments are held in their order, which a real crystal may have lost at 300 K. Another order, even of nearly the same energy, can halve or double a heavy mass.", "The remaining notes are on the crystal's structure and ground state.", "Without a U, the gap in r²SCAN+rVV10 of a compound with moments on an open d shell can be several times too narrow.", "r²SCAN+rVV10 can choose the wrong magnetic order, or give one to a crystal that really has none."], "caution": "Some of these results are doubtful; see the notes after them.", "structure": {"cell": {"a": 7.195, "c": 12.987}, "sites": [["Na", "2c", "1/3", "2/3", 0.25], ["Tl", "2b", 0, 0, 0], ["Tc", "2d", "2/3", "1/3", 0.25], ["Br", "12i", 0.041, 0.391, 0.6363]], "relaxed_in": "r²SCAN+rVV10", "starting_structure": "a calculated one from the Alexandria database"}, "values": {"electron_mass_mₑ": 5.8, "electron_masses_by_direction_mₑ": {"in the ab plane": 5.4, "along c": 6.8}, "electron_density_of_states_mass_mₑ": 6.1, "effective_density_of_conduction_states_at_300_K_per_cm3": 3.7e+20, "distance_to_the_next_conduction_band_of_its_spin_eV": 0.0, "hole_mass_mₑ": 0.67, "hole_masses_by_direction_mₑ": {"in the ab plane": 0.65, "along c": 0.7}, "hole_density_of_states_mass_mₑ": 0.62, "effective_density_of_valence_states_at_300_K_per_cm3": 1.2e+19, "distance_to_the_next_valence_band_of_its_spin_eV": 0.21}, "ground_state": {"method": "r²SCAN+rVV10", "program": "dft", "energy_above_hull_meV_per_atom": 51, "magnetic_order": "antiferromagnetic"}, "notes_on_the_results": {"notes": ["The magnetic cell is twice as large as the crystal's primitive cell. That folds the bands, so the next band can be the same one, brought from another wavevector."], "on_the_method": {"known_error": "We have no test on magnets or on bands as narrow as its electrons', whose masses depend strongly on the functional, and whose real carriers often hop as small polarons."}}, "run_times": {"this_property": ["r²SCAN+rVV10 single point with band energies, 8 runs (36 atoms, 54 k-points, spin-polarised): from 81 s (bands at 20 k-points) to 7.3 min (bands at 160 k-points) on 16 vCPUs, summing to 32 min.", "BoltzTraP2, band interpolation and Boltzmann transport (36 atoms, 20 bands, 393 irreducible k-points): 11 s on 4 vCPUs (AMD EPYC).", "Together these used 8.4 vCPU-hours."]}}